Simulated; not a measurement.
{"formula": "BaMgSn", "space_group": "P6_3/mmc", "property": "band gap", "method": {"name": "HSE06, without phonons or spin–orbit coupling, but for the values that name the coupling", "program": "dft", "known_error": "In our tests on 27 semiconductors to which it gave under 1 eV, HSE06 missed the measured gap by 0.2 eV on average."}, "notes": ["The change that spin–orbit coupling makes to the gap is from HSE06 made self-consistent with it.", "In our tests on 16 gaps under 4 eV, HSE06 with the coupling was 0.2 eV narrower than measured on average, and it can be 1 eV narrower in an ionic crystal."], "caution": "Some of these results are doubtful; see the notes after them.", "structure": {"cell": {"a": 4.956, "c": 19.995}, "sites": [["Ba", "2a", 0, 0, 0], ["Ba", "2b", 0, 0, 0.25], ["Mg", "4f", "1/3", "2/3", 0.1222], ["Sn", "4f", "1/3", "2/3", 0.623]], "relaxed_in": "r²SCAN", "starting_structure": "a calculated one from the Alexandria database"}, "values": {"band_gap_eV": 0.15, "gap_type": "indirect", "valence_top_at": "Γ", "conduction_bottom_at": "M", "least_direct_gap_eV": 0.35, "least_direct_gap_at": "Γ", "band_gap_with_spin_orbit_eV": 0.0}, "ground_state": {"method": "r²SCAN", "program": "dft", "energy_above_hull_meV_per_atom": 91, "band_gap_eV": 0.06, "band_gap_with_spin_orbit_eV": 0.0, "magnetic_order": "none"}, "notes_on_the_results": {"notes": ["With the coupling, any gap is under 0.05 eV.", "The remaining notes are on the crystal's structure and ground state.", "The crystal lies 91 meV per atom above another structure of this formula, in space group P4/nmm.", "Spin–orbit coupling takes the ground state's density of states at the Fermi level from 0.00 to 0.08 per eV per atom."]}, "run_times": {"this_property": ["HSE06 single point (12 atoms, 72 k-points): 24 s on 32 vCPUs (Intel Xeon).", "HSE06 single point with band energies, 2 runs (12 atoms, 72 k-points, bands at 3 k-points): 42 to 44 s each on 32 vCPUs (Intel Xeon).", "HSE06 single point with band energies, 6 runs (12 atoms): from 20 s (16 k-points, bands at 3 k-points) to 1.8 min (50 k-points, bands at 3 k-points) on 16 vCPUs (Intel Xeon), summing to 4.6 min.", "HSE06+SOC single point with band energies (12 atoms, 50 k-points, bands at 1 k-point): 3.4 min on 32 vCPUs (Intel Xeon).", "Together these used 4.0 vCPU-hours."]}}